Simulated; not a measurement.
{"material": "amorphous Hf₄₉La₂₁Zr₁₇Al₁₃ oxynitride with 6% N", "family": "amorphous high-κ oxides", "design": {"base": "Hf", "second": "Zr", "second_percent": 17, "third": "Al", "third_percent": 13, "fourth": "La", "fourth_percent": 21, "nitrogen": 6}, "nominal_atomic_percent": {"Al": 4.68, "Hf": 17.65, "La": 7.56, "N": 3.84, "O": 60.15, "Zr": 6.12}, "method": "One cell of this glass, which learned potentials quenched from the melt and DFT then relaxed. One cell's values scatter about the glass's. Springs kept the hot anions from pairing. So fast a quench leaves more disorder than a real glass has, and the composition may really crystallise or unmix. VASP then calculated the cells in r²SCAN+rVV10 at one k-point, without spin. A cell counts as relaxed if no force is over 0.15 eV/Å. A learned potential proposes how the ions follow a strain or a field, and directions in which it slides are pinned. That can leave one cell's modulus a fifth too high. The moduli are Voigt's averages, an upper bound. Neighbours are counted within 1.32 times the cation's usual distance to its three nearest anions, and their means are over the cations. The mean bond length averages each kind of bond's median. The formation energy is from the elements' crystals and molecules, whose runs had their own cutoff and k-meshes, with no correction. The electrons' responses are plain r²SCAN's. The spectrum is of independent electrons on a finer mesh, with the empty bands raised by HSE06's shift. Tauc's line is fitted where α is 30,000 to 200,000 per cm, and no gap is given where it ends well below the cells' lowest transitions. The index is at 633 nm, from ε∞ in a finite field, with that spectrum's dispersion.", "check_against_measurements": {"summary": "Against measurements on dense films and bulk glasses of oxides and oxynitrides, this method's mean error, and its root-mean-square error in a change, were: density 1% low and 5% (45 cases); Young's modulus 18% low and 21% (29 cases); index 1% high and 3% (34 cases); dielectric constant κ 3% low and 37% (76 cases); Tauc gap 13% low and 23% (31 cases, and 1 with no value). Over amorphous materials of all sorts, they were 1% high and 2% for 50 bond lengths, and 1% high and 13% for 53 coordination numbers. No formation energy or thermal conductivity was compared.", "properties": {"density": {"bar": "met", "least_change_taken_as_resolved": "12%"}, "Young's modulus": {"bar": "missed, with an error in a change of 21% (23% among films), against a bar of 11% and 64% for predicting no change", "least_change_taken_as_resolved": "26%"}, "refractive index": {"bar": "missed, with an error in a change of 4.1% among films, against a bar of 3.5% and 19% for predicting no change", "least_change_taken_as_resolved": "7%"}, "dielectric constant κ": {"bar": "missed, with an error in a change of 37% (45% among films), against a bar of 15% and 90% for predicting no change", "least_change_taken_as_resolved": "57%"}, "Tauc gap": {"bar": "missed, with an error in a change of 23%, against a bar of 9% and 39% for predicting no change", "least_change_taken_as_resolved": "26%"}, "mean bond length": {"bar": "missed, with an error in a change of 2.7% among films, against a bar of 2% and 22% for predicting no change", "least_change_taken_as_resolved": "4%"}, "mean coordination number": {"bar": "missed, with an error in a change of 13% (15% among films), against a bar of 10% and 69% for predicting no change", "least_change_taken_as_resolved": "17%"}}}, "atoms_in_the_cell": {"Al": 5, "Hf": 17, "La": 8, "N": 3, "O": 61, "Zr": 6}, "density_g_per_cm3": 7.143, "youngs_modulus_gpa": 110.527, "mean_coordination": 6.167, "mean_bond_length_angstrom": 2.191, "formation_energy_ev_per_atom": -3.551, "static_dielectric_constant": 18.844, "refractive_index": 2.062, "tauc_gap_ev": 4.295, "bulk_modulus_gpa": 90.342, "shear_modulus_gpa": 42.639, "electronic_dielectric_constant": 4.112, "hse06_gap_between_levels_at_gamma_ev": 4.398, "failures": [], "structure_from_the_learned_potential": {"cubic_cell_side_angstrom": 11.181, "positions_angstrom": {"Al": [[2.343, 4.303, 7.524], [9.259, 4.6, 0.018], [0.796, 3.429, 4.622], [7.057, 9.222, 5.095], [6.862, 2.811, 6.157]], "Hf": [[11.112, 2.453, 7.493], [5.528, 11.068, 7.37], [10.512, 10.575, 9.713], [8.6, 0.011, 2.375], [1.715, 10.63, 7.001], [7.522, 7.892, 7.818], [9.248, 0.155, 6.199], [3.792, 9.298, 0.619], [7.142, 10.325, 10.184], [0.471, 8.685, 2.226], [1.285, 7.316, 10.754], [9.117, 7.828, 11.003], [11.01, 2.337, 0.536], [4.13, 6.681, 2.418], [10.634, 5.591, 8.365], [5.044, 4.772, 7.823], [0.509, 5.552, 2.172]], "La": [[1.756, 6.639, 5.324], [3.857, 8.04, 8.123], [3.742, 2.269, 4.885], [9.187, 5.374, 5.474], [2.816, 1.453, 9.91], [6.7, 3.828, 2.58], [8.052, 2.331, 9.077], [0.508, 0.456, 3.807]], "N": [[5.748, 10.144, 0.526], [5.994, 6.274, 3.163], [4.653, 2.772, 2.802]], "O": [[1.704, 2.543, 3.417], [0.914, 6.851, 8.909], [7.79, 7.015, 1.123], [10.957, 2.271, 5.52], [9.635, 3.904, 7.547], [2.555, 8.855, 6.256], [5.428, 9.697, 5.687], [7.326, 9.645, 3.417], [3.911, 7.299, 4.528], [8.686, 0.421, 10.43], [1.738, 2.795, 0.532], [3.667, 3.362, 8.195], [4.375, 2.336, 0.234], [3.198, 11.15, 0.666], [9.88, 3.202, 10.292], [3.167, 5.867, 7.316], [0.427, 0.841, 10.534], [4.501, 8.812, 2.608], [2.956, 8.43, 10.166], [11.164, 5.937, 6.463], [8.846, 9.169, 9.329], [8.264, 9.521, 0.842], [10.095, 1.342, 1.959], [3.71, 10.767, 7.987], [0.899, 4.018, 8.462], [7.383, 7.514, 5.465], [4.949, 5.689, 9.571], [4.399, 0.148, 3.399], [10.039, 0.856, 8.109], [5.538, 1.572, 6.214], [11.027, 9.026, 11.05], [5.098, 7.504, 0.668], [8.965, 6.595, 7.585], [5.075, 4.517, 5.698], [7.998, 9.795, 6.518], [1.606, 5.556, 0.416], [5.823, 6.78, 7.316], [0.768, 9.913, 8.579], [10.283, 4.261, 1.407], [1.619, 1.388, 7.736], [7.553, 3.761, 4.825], [7.043, 1.288, 1.956], [2.61, 0.2, 5.269], [11.038, 4.714, 3.98], [1.804, 9.659, 3.399], [4.73, 5.039, 1.167], [2.55, 5.344, 2.889], [1.962, 3.912, 5.842], [7.518, 4.371, 0.162], [6.723, 3.738, 7.7], [6.132, 9.356, 8.516], [10.766, 7.066, 1.121], [7.321, 7.255, 9.804], [2.284, 8.002, 1.394], [8.99, 0.454, 4.286], [9.71, 5.981, 10.216], [6.312, 0.675, 9.078], [0.356, 7.195, 3.504], [11.147, 10.652, 5.921], [10.297, 9.995, 2.646], [8.027, 1.619, 6.744]], "Zr": [[5.015, 0.921, 1.641], [6.2, 5.981, 11.011], [5.607, 6.364, 5.118], [6.606, 8.573, 1.815], [3.312, 3.64, 1.555], [3.621, 9.743, 4.37]]}}, "structure_relaxed_by_dft": {"cubic_cell_side_angstrom": 11.077, "positions_angstrom": {"Al": [[2.234, 4.075, 7.542], [9.247, 4.495, 10.831], [0.59, 3.233, 4.741], [6.908, 9.325, 5.055], [6.793, 3.134, 6.236]], "Hf": [[10.67, 2.554, 7.654], [5.482, 10.947, 7.284], [10.41, 10.39, 9.537], [8.472, 11.041, 2.133], [1.54, 10.608, 6.87], [7.368, 7.865, 7.721], [9.094, 0.467, 6.035], [3.824, 9.187, 0.753], [7.026, 10.075, 10.181], [0.431, 8.504, 2.175], [1.426, 7.134, 10.712], [9.102, 7.651, 10.865], [10.906, 2.224, 0.417], [4.139, 6.58, 2.48], [10.679, 5.812, 8.069], [4.865, 4.746, 7.867], [0.541, 5.314, 2.13]], "La": [[1.908, 6.299, 5.148], [3.59, 7.951, 8.023], [3.705, 2.253, 4.816], [9.317, 5.923, 5.168], [2.804, 1.278, 9.746], [6.746, 3.801, 2.506], [7.652, 2.236, 9.276], [0.398, 0.391, 3.716]], "N": [[5.764, 10.038, 0.702], [6.149, 6.371, 3.117], [4.643, 2.818, 2.752]], "O": [[1.557, 2.432, 3.518], [1.211, 6.824, 8.819], [7.857, 6.675, 1.071], [10.691, 2.049, 5.617], [9.921, 4.31, 6.904], [2.488, 8.826, 6.089], [5.249, 9.633, 5.633], [7.251, 9.597, 3.371], [4.049, 6.929, 4.577], [8.508, 0.328, 10.673], [1.711, 2.659, 0.594], [3.582, 3.213, 8.251], [4.399, 2.331, 0.141], [3.235, 11.05, 0.708], [9.821, 3.06, 9.876], [3.058, 5.655, 7.252], [0.457, 0.728, 10.374], [4.473, 8.665, 2.725], [2.993, 8.406, 10.17], [0.077, 6.631, 6.318], [8.763, 9.069, 9.231], [8.194, 9.192, 0.843], [10.053, 1.24, 1.859], [3.589, 10.785, 7.842], [0.79, 4.064, 8.491], [7.326, 7.646, 5.487], [4.727, 5.775, 9.552], [4.384, 0.199, 3.428], [9.746, 0.726, 8.144], [5.71, 1.596, 6.223], [10.981, 8.84, 10.969], [5.138, 7.429, 0.714], [8.891, 6.691, 7.474], [5.068, 4.254, 5.804], [7.652, 10.111, 6.484], [1.808, 5.329, 0.442], [5.716, 6.664, 7.217], [0.82, 9.72, 8.491], [10.196, 4.12, 1.187], [1.335, 1.463, 7.684], [7.386, 4.327, 4.921], [7.008, 1.424, 1.906], [2.474, 0.247, 5.18], [10.893, 4.556, 3.94], [1.768, 9.557, 3.237], [4.873, 4.995, 1.206], [2.573, 5.207, 2.895], [1.819, 3.82, 5.851], [7.502, 4.2, 10.991], [6.631, 3.843, 7.912], [5.943, 9.206, 8.487], [10.786, 6.811, 1.021], [7.264, 7.201, 9.712], [2.365, 7.746, 1.483], [8.801, 0.528, 4.097], [9.734, 5.899, 9.935], [6.166, 0.55, 9.099], [0.246, 6.979, 3.436], [10.856, 10.506, 5.861], [10.109, 9.771, 2.58], [8.227, 2.152, 6.792]], "Zr": [[4.996, 0.932, 1.654], [6.177, 5.894, 10.845], [5.85, 6.088, 5.102], [6.651, 8.254, 1.958], [3.351, 3.633, 1.363], [3.515, 9.681, 4.363]]}}, "run_times": ["melt and quench on the learned potential PET-MAD-S 1.6 (with VASP's single points, to correct its pressure), 6 runs (97 to 100 atoms): 3,718 to 4,695 s each on 4 vCPUs (Intel Xeon).", "r²SCAN+rVV10 relaxation in VASP, 6 runs (97 to 100 atoms): 408 to 2,100 s each on 16 vCPUs (AMD EPYC, Intel Xeon).", "r²SCAN response to a field in VASP, 4 runs (97 to 100 atoms): 1,719 to 3,006 s each on 16 vCPUs (AMD EPYC, Intel Xeon).", "r²SCAN+rVV10 force constants in VASP, 4 runs (97 to 100 atoms): 914 to 1,697 s each on 16 vCPUs (AMD EPYC, Intel Xeon).", "r²SCAN+rVV10 elastic constants in VASP, 6 runs (97 to 100 atoms): 1,038 to 2,237 s each on 16 vCPUs (AMD EPYC, Intel Xeon).", "HSE06 levels in VASP, 4 runs (97 to 100 atoms): 215 to 389 s each on 16 vCPUs (AMD EPYC, Intel Xeon).", "r²SCAN optical spectrum in VASP, 4 runs (97 to 100 atoms): 715 to 1,004 s each on 16 vCPUs (AMD EPYC, Intel Xeon)."]}